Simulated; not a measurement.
{"formula": "Cd2Ge2AsP3", "space_group": "C2", "property": "electric field gradients and quadrupole couplings", "method": {"name": "r²SCAN", "program": "dft", "known_error": "In our tests on 74 crystals, 83 quadrupole couplings of various elements lay typically 10% from the measured ones, and within 25% four times in five, though small ones can be far off."}, "notes": ["The gradients are for atoms at rest. Vzz is the tensor's principal value of largest size. A coupling is the size of eQVzz/h, for the isotope's tabulated quadrupole moment Q (Stone, IAEA, INDC(NDS)-0833, 2021). A site's number counts its element's sites in the structure's order."], "caution": "Some of these results are doubtful; see the notes after them.", "structure": {"cell": {"a": 12.36, "b": 5.795, "c": 5.834, "beta": 117.7}, "sites": [["Cd", "4c", 0.1293, 0, 0.871], ["Ge", "4c", 0.1265, 0.4873, 0.3812], ["As", "2a", 0, 0.7148, 0], ["P", "2b", 0, 0.2734, 0.5], ["P", "4c", 0.2496, 0.2396, 0.2847]], "relaxed_in": "r²SCAN", "starting_structure": "a calculated one from the Open Quantum Materials Database"}, "values": {"sites": {"Cd": {"Vzz_1e21_V_per_m2": 5.49, "asymmetry": 0.2}, "Ge": {"Vzz_1e21_V_per_m2": 0.33, "asymmetry": 0.92, "isotope": "73Ge", "quadrupole_coupling_size_MHz": 1.56, "highest_NQR_line_MHz": 0.241}, "As": {"Vzz_1e21_V_per_m2": -18.1, "asymmetry": 0.73, "Vzz_axis": "at 86° to its shortest bond (to Ge)", "isotope": "75As", "quadrupole_coupling_size_MHz": 136, "highest_NQR_line_MHz": 73.7}, "P1": {"Vzz_1e21_V_per_m2": -6.82, "asymmetry": 0.87}, "P2": {"Vzz_1e21_V_per_m2": -7.24, "asymmetry": 0.78}}}, "ground_state": {"method": "r²SCAN", "program": "dft", "energy_above_hull_meV_per_atom": 3, "magnetic_order": "none"}, "notes_on_the_results": {"notes": ["By Löwdin's projections, As's p orbital along the axis of Vzz holds 1.61 electrons, and the two across it 1.18 each on average. These counts move charge from anions to cations, so they compare only between sites with like neighbours, and to about 0.03 electron. They can explain a change of tens of percent in a gradient, but no smaller one.", "Where the asymmetry is near 1, Vzz's sign and axis say little.", "The remaining notes are on the crystal's structure and ground state.", "At its size, the gap in r²SCAN is typically 20 to 40% too narrow, by our tests, and can be under half the real one."]}, "run_times": {"this_property": ["r²SCAN single point with electric field gradients (8 atoms, 200 k-points): 8 s on 4 vCPUs (AMD EPYC).", "r²SCAN single point (8 atoms, 200 k-points): 12 s on 4 vCPUs (AMD EPYC).", "Together these used 80 vCPU-seconds."]}}